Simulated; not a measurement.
{"formula": "CrRh3Se4", "space_group": "P-43m", "property": "orbital make-up of the electronic states", "method": {"name": "r²SCAN, with Löwdin's projections of the states", "program": "our DFT code", "known_error": "In our tests on 61 crystals, our DFT code and VASP agreed within 0.05 eV on a centre and 1 point on a share nine times in ten, but another choice of orbitals often changes a share by 10 to 60% of itself, and typically moves a centre by 0.1 eV, or by 0.3 for an early metal's d and 0.7 for a metal's p."}, "notes": ["Our DFT code projects the states on free atoms' orbitals, made orthogonal by Löwdin's method, and our own script averages over energy, so counts and shares are approximate.", "A shell's centre is the mean energy of the middle 80% of its filled states, over all its element's atoms, and its marks are the means around their 10% and 90% points. Its count includes its share of the bonds, so a formally empty shell has one too.", "Energies are from the Fermi level, and states are counted down to −12 eV, or −17 for Cr 3d and Se 4p. A shell may have gaps between its marks, so its centre is a mean and needn't be a level. Weight in a distant band can pull a mark far out, and the centre too.", "Densities of states are of both spins, and are converged to about 5%, except beside narrow peaks and in dips. Those at the Fermi level are averaged over about 0.1 eV, so beside a steep edge they take in its tail.", "The rest of the states lies in shells that aren't named, such as most elements' outer s, or in no orbital, as between the atoms. Most metals' empty p shells aren't projected on, so their neighbours' counts and shares take in part of that weight.", "These states are calculated without spin–orbit coupling, which would split Se 4p.", "The remaining notes are on the crystal's structure and ground state.", "Without a U, r²SCAN can turn an insulating sulfide or selenide with moments into a metal, as r²SCAN did GaV₄S₈ in our tests, though most such metals had no gap in HSE06 either.", "r²SCAN can give a metal moments that are too large, or that the real one lacks, and can choose the wrong order."], "caution": "The crystal's structure or ground state is in some doubt; see the notes after the results.", "structure": {"cell": {"a": 5.592}, "sites": [["Cr", "1a", 0, 0, 0], ["Rh", "3d", 0.5, 0, 0], ["Se", "4e", 0.2457, 0.2457, 0.2457]], "relaxed_in": "r²SCAN", "starting_structure": "a calculated one from the Alexandria database"}, "values": {"filled_shells": {"Cr 3d": {"electrons_per_atom": 5.2, "centre_eV": -2.28, "lower_mark_eV": -5.7, "upper_mark_eV": -0.6}, "Rh 4d": {"electrons_per_atom": 8.2, "centre_eV": -2.76, "lower_mark_eV": -5.4, "upper_mark_eV": -0.8}, "Se 4p": {"electrons_per_atom": 4.2, "centre_eV": -4.67, "lower_mark_eV": -5.9, "upper_mark_eV": -1.6}}, "states_at_the_fermi_level_per_eV_per_atom": 0.45, "mean_states_per_eV_per_atom_in_ranges_from_the_fermi_level": {"−1.5 to 0 eV": 0.8, "−0.3 to 0 eV": 0.52, "0 to 0.3 eV": 0.57, "0 to 1.5 eV": 0.67}, "shares_at_the_fermi_level_percent": {"Rh 4d": 45, "Se 4p": 33, "Cr 3d": 17, "the rest": 5}, "states_at_the_fermi_level_per_eV_per_atom_of_its_element": {"Cr 3d": 0.63, "Rh 4d": 0.54, "Se 4p": 0.3}}, "ground_state": {"method": "r²SCAN", "program": "our DFT code", "energy_above_hull_meV_per_atom": 199, "magnetic_order": "antiferromagnetic", "kind_of_order_is_decided_in_this_method": false}, "notes_on_the_results": {"notes": ["Within 1.5 eV of the Fermi level the density of states, per eV and atom and averaged over about 0.1 eV, is highest (1.17) at −1.00 eV. It stays above half of that from −2.73 to −0.43 eV, which reaches beyond those 1.5 eV. Within 1.5 eV of the Fermi level it is lowest (0.40) at +0.90 eV.", "The remaining notes are on the crystal's structure and ground state.", "The magnetic order is undecided, since the lowest states are too close to rank with confidence."]}, "run_times": {"this_property": ["Our DFT code, r²SCAN single point with density of states (16 atoms, 196 k-points, 864-point k-mesh for the density of states, spin-polarised): 1.9 min on 16 vCPUs (AMD EPYC)."]}}